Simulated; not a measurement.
{"formula": "C9H21P", "space_group": "P-1", "property": "self-trapping of a carrier as a small polaron", "of": {"carrier": "electron"}, "method": {"name": "r²SCAN+rVV10 supercell at one k-point, searched from several distortions in PBEsol, with the carrier's self-interaction avoided by taking its energy from an orbital of the distorted, neutral cell and its forces from a run with a twentieth of it, and corrected for the cell's size", "program": "VASP 6.6.1, with our DFT code for the permittivities, and pydefect 0.10.1 for the correction", "known_error": "In 34 cases in oxides and halides, of which only three were free holes, it agreed with measurement on whether a carrier traps itself."}, "notes": ["A starting distortion around a single atom was calculated for P, and for no other element.", "The remaining notes are on the crystal's structure and ground state.", "In a crystal of molecules, the gap in r²SCAN+rVV10 was typically 35 to 45% narrower than by G₀W₀ in our tests."], "structure": {"cell": {"a": 5.468, "b": 7.825, "c": 11.693, "alpha": 95.89, "beta": 94.71, "gamma": 93.36}, "sites": [["C", "2i", 0.0079, 0.0949, 0.2414], ["C", "2i", 0.0288, 0.5384, 0.7519], ["C", "2i", 0.2216, 0.3258, 0.4367], ["C", "2i", 0.2255, 0.3823, 0.9109], ["C", "2i", 0.2385, 0.5419, 0.8469], ["C", "2i", 0.2491, 0.1015, 0.1844], ["C", "2i", 0.2559, 0.1855, 0.517], ["C", "2i", 0.2821, 0.9336, 0.1106], ["C", "2i", 0.4727, 0.2291, 0.6078], ["H", "2i", -0.0003, -0.0153, 0.2921], ["H", "2i", 0.0269, 0.4191, 0.6936], ["H", "2i", 0.0557, 0.3728, 0.9535], ["H", "2i", 0.0864, 0.1637, 0.559], ["H", "2i", 0.1484, 0.9298, 0.8245], ["H", "2i", 0.1494, 0.4636, 0.2112], ["H", "2i", 0.1392, 0.9101, 0.0386], ["H", "2i", 0.2057, 0.4498, 0.4879], ["H", "2i", 0.2356, 0.6579, 0.9078], ["H", "2i", 0.228, 0.2658, 0.8509], ["H", "2i", 0.2549, 0.2079, 0.1305], ["H", "2i", 0.2826, 0.0634, 0.4665], ["H", "2i", 0.2698, 0.8238, 0.161], ["H", "2i", 0.3798, 0.3826, 0.9764], ["H", "2i", 0.3843, 0.3419, 0.389], ["H", "2i", 0.4041, 0.129, 0.2505], ["H", "2i", 0.4146, 0.5532, 0.8088], ["H", "2i", 0.3564, 0.7546, 0.4335], ["H", "2i", 0.4604, 0.9352, 0.0749], ["H", "2i", 0.4501, 0.3495, 0.661], ["H", "2i", 0.4913, 0.1272, 0.6645], ["P", "2i", 0.0636, 0.7163, 0.6607]], "relaxed_in": "r²SCAN+rVV10", "starting_structure": "a measured one from the Crystallography Open Database"}, "values": {"trapping_energy_eV": 0.0}, "ground_state": {"method": "r²SCAN+rVV10", "program": "our DFT code", "energy_above_hull_meV_per_atom": 45, "magnetic_order": "none"}, "notes_on_the_results": {"notes": ["The supercell has 124 atoms, and its images lie 9.3 Å apart. In that cell, at one mean-value k-point, away from Γ, VASP relaxed three starting distortions with PBEsol, and then with r²SCAN+rVV10 the lowest that stayed localised and the likeliest that didn't. In r²SCAN+rVV10, at that k-point, the undistorted cell's lowest empty orbital is 75% on C, 15% on H and 10% on P, counting only what lies within spheres about the atoms, which would miss much of it if it is s-like. The electron's level is the energy of the lowest empty orbital of the distorted, neutral cell.", "A localised electron is only metastable, and costs 0.04 eV more than a free one at the conduction-band bottom. So the trapping energy is given as 0, though that cost is within this method's error. Its level lies 1.61 eV below that edge, and the distortion costs 1.65 eV.", "42% of its orbital is on one P, with 37% on one C nearby. The P's 3 bonds to C, of 1.85 Å, lengthen by between 0.01 and 0.62 Å. The P moves 0.39 Å relative to those neighbours.", "These energies already include pydefect's correction for the cell's small size, mostly for the ions' polarisation beyond it. It lowers the electron's energy by 0.01 eV and deepens its level by 0.03 eV, but those parts depend on the supercell, and only the totals belong to the crystal. The correction uses a high-frequency permittivity of 2.5 to 2.6 by axis, and a static permittivity of 2.5 to 2.7 by axis.", "The remaining notes are on the crystal's structure and ground state.", "Its volume ends 7% smaller than in the measured structure from which it began. The calculation leaves out thermal and zero-point expansion."]}, "run_times": {"this_property": ["Our DFT code, r²SCAN single point, 2 runs (62 atoms): 4 s (20 k-points) and 12 s (80 k-points) on 16 vCPUs (AMD EPYC).", "Our DFT code, r²SCAN single point with band energies, 3 runs (62 atoms, 20 k-points): from 8 s (bands at 15 k-points) to 16 s (bands at 107 k-points) on 16 vCPUs (AMD EPYC), summing to 38 s.", "Our DFT code, r²SCAN DFPT Γ-point phonons, permittivity and Born charges with their ground state (62 atoms, 20 k-points, further k-points of its own for the field's response): 2.5 min on 16 vCPUs (Intel Xeon).", "pydefect, finite-size charge corrections, 3 runs: 3 to 6 s each on 4 vCPUs (AMD EPYC), summing to 14 s."]}}